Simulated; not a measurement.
{"film": "amorphous In–Ga–Zn oxide (In:Ga:Zn = 1:4:1)", "defect": "one added H", "method": "Plane-wave PAW DFT in VASP 6.6.1, with the potentials In_d, Ga_d_GW, Zn, O and H, at 450 eV, in a periodic amorphous cell of about 72 metal atoms, made self-consistent at the one k-point (¼, ¼, ¼). Each run begins with a rough one in PBEsol, which in a charged cell gives a BRMIX warning, as it starts from neutral atoms. Every run is a single point at a structure that r²SCAN relaxed in our DFT code, in a cell that a learned potential had quenched. A defect's structure is a minimum from a search about one site. It needn't be the lowest there, nor its charge the stable one. The cell has one defect for about 100 O, and a uniform background cancels any charge. Its O are matched to the perfect film's by the least movement, which also names any vacant site, and a distance from the defect is from the nearest of that site and its H. r²SCAN and LAK are meta-GGAs, and HSE06 is a screened hybrid. A quadrupole coupling, as NMR sees it, is C_Q = eQV_zz/h, where V_zz is the largest principal value in size of the electric field gradient at the nucleus, with the atoms at rest and no spin. η is that tensor's asymmetry, from 0 to 1, and near 1 the sign of C_Q means little. Q is 2.85783 for ²H, −25.58 for ¹⁷O, 772 for ¹¹⁵In, 107 for ⁷¹Ga and 122 for ⁶⁷Zn, in mb (Pyykkö, Mol. Phys. 116, 1328, 2018), the last good to 8%. The cores are frozen, so their polarisation is left out. The atoms described are any H, any hydroxyl's O, the nearest metal to any H on metal and, where electrons are trapped, the nearby metal or pair of metals whose spheres gain most s electrons in r²SCAN. Beside an H, those must also match the metals that hold the electrons in our DFT code. If that leaves no O or no metal, the most changed one is added, which is that within 4 Å whose 1s level the defect moves most, up or down. In, Ga and Zn count as bonded to O within 2.65, 2.35 and 2.5 Å, and to H within 2.45, 2.2 and 2.25, and H to O within 1.3.", "film's_making": "The film is modelled by 8 cubic, periodic and stoichiometric cells of 174 atoms, with no surface and no hydrogen of their own. A learned potential cooled each from a melt, at 10 K/ps from 1,900 to 700 K, at no pressure. r²SCAN relaxed the cells to zero pressure, though a cube keeps a shear stress of about 1 GPa, and aged them: it put a vacancy (neutral, and +2) or a proton at each O, or a hydride beside each metal atom, relaxed, undid that and relaxed again, and kept any form that was over 0.04 eV lower with no O–O or metal–metal bond. A wider search can still find lower ones. A sputtered or ALD film isn't made so, and its structure may differ.", "known_errors": "Against PySCF's r²SCAN with all electrons in 11 small molecules, the gradients at In, Ga and Zn were on average 10 to 12% too small with the usual potentials, and 2 to 4% with semicore ones, which free the next s and p shells. With either they were about 4% too small at O, and 3% too large at H. In four cells of amorphous InGaZnO₄, semicore potentials raised In's by 10%, Ga's by 9% and Zn's by 4%. No value here is corrected for that. In five defects' cells with the usual potentials, a cutoff of 600 eV or four k-points moved an element's in r²SCAN by under 1% on average. No larger cell was tried, and no second code has repeated a film.", "lab_check": "Against seven measured couplings of Zn, Ga and O in crystalline oxides and hydroxides, r²SCAN's median miss was 20%, which misses our bar of 15%, LAK's 20% and HSE06's 18%. r²SCAN's were 20 to 26% too small at three Ga, 43% at the one Zn, and up to 17% too large at three O. With semicore potentials, which we tried afterwards, its median miss was 18%. We found none at In or H, or in a film.", "series": "Quadrupole couplings: added H atoms in amorphous In–Ga–Zn oxide (In:Ga:Zn = 1:4:1)", "cell": {"name": "cell 7, site 89", "atoms_with_no_defect": "In12 Ga48 Zn12 O102", "side_Å": 12.89, "film's_density_g/cm³": 5.53}, "charge": "+1", "hydrogen_is": "a hydroxyl", "atoms_within_4_Å_of_the_defect_or_described_below,_by_their_numbers_in_this_cell,_xyz_in_Å": "H 174: 0.00 0.00 0.00; O 92: -0.75 -0.64 0.11; O 136: 1.04 1.29 -0.52; O 157: 1.94 -1.19 -0.82; Zn 70: -2.08 0.66 1.30; Ga 31: -0.56 -1.89 1.62; In 1: -0.69 -2.03 -1.53; Ga 33: -0.47 2.49 -1.26; O 147: -1.82 2.17 -0.03; O 86: 1.21 -1.34 2.19; Ga 35: 1.89 0.47 -2.07; Zn 61: 2.67 -0.71 0.89; O 89: 0.67 1.78 2.32; O 150: -1.19 -0.51 2.77; Ga 57: 1.77 2.68 0.49; O 102: 0.10 1.68 -2.82; O 91: -0.23 -3.30 0.33; O 76: -1.86 -0.65 -2.69; Ga 25: 0.65 0.14 3.29; O 119: 0.79 -0.79 -3.24; Ga 23: -0.71 0.29 -3.68; O 126: -3.70 -0.31 0.78; O 118: 3.52 1.14 1.23; O 113: 0.43 3.91 -0.43", "about_this_form": ["The film doesn't go back once this defect is undone, so its changes include a lasting rearrangement."], "nuclei": [{"nucleus": "²H of atom 174", "is": "a hydroxyl's H", "neighbours_(and_how_many_O_each_metal_has)": "nearest O at 0.997 and 1.74 Å; its O has Ga at 1.97 Å (5 O), In at 2.15 Å (6 O), Zn at 2.21 Å (5 O)", "C_Q_MHz": {"r²SCAN": 0.202, "LAK": 0.2, "HSE06": 0.203}, "η": {"r²SCAN": 0.06, "LAK": 0.06, "HSE06": 0.06}}, {"nucleus": "¹⁷O of atom 92", "is": "a hydroxyl's O", "neighbours_(and_how_many_O_each_metal_has)": "Ga at 1.97 Å (5 O), In at 2.15 Å (6 O), Zn at 2.21 Å (5 O); H at 0.997 Å", "from_the_defect_Å": 1.0, "in_the_perfect_film": "Ga at 1.91 Å (5 O), Zn at 2.03 Å (5 O), Zn at 2.06 Å (4 O), In at 2.11 Å (6 O)", "moved_from_there_Å": 0.26, "in_the_perfect_film_in_r²SCAN": {"C_Q_MHz": -1.95, "η": 0.65}, "C_Q_MHz": {"r²SCAN": -4.91, "LAK": -5.15, "HSE06": -4.92}, "η": {"r²SCAN": 0.84, "LAK": 0.74, "HSE06": 0.86}}, {"nucleus": "⁶⁷Zn of atom 61", "is": "the most changed metal within 4 Å", "neighbours": "O at 1.92, 2.00, 2.05 and 2.07 Å; nearest metal Ga at 2.95 Å", "from_the_defect_Å": 2.9, "in_the_perfect_film": "O at 1.94, 1.98, 2.00 and 2.06 Å; nearest metal Ga at 2.80 Å", "moved_from_there_Å": 1.6, "in_the_perfect_film_in_r²SCAN": {"C_Q_MHz": -22.4, "η": 0.48}, "C_Q_MHz": {"r²SCAN": -24.1, "LAK": -24.4, "HSE06": -25.0}, "η": {"r²SCAN": 0.9, "LAK": 0.91, "HSE06": 0.86}}], "other_atoms_within_4_Å": {"columns": "the atom (and its neighbours), its distance from the defect in Å, C_Q in MHz in the perfect film in r²SCAN, the same here in r²SCAN, LAK and HSE06, and η here in r²SCAN", "rows": ["O 136 (Ga3, was Ga3Zn) 1.74 -3.04 -3.91 -3.79 -4.06 0.83", "O 157 (Ga2Zn, was InGa2Zn) 2.42 -2.25 3.18 3.02 3.26 0.26", "Zn 70 (5 O) 2.54 -8.8 15.2 15.6 15.3 0.12", "Ga 31 (5 O) 2.55 16.7 25.1 25.5 25.9 0.66", "In 1 (6 O) 2.63 -270 358 355 379 0.89", "Ga 33 (5 O) 2.83 21.5 -17.0 -17.2 -17.5 0.71", "O 147 (In2GaZn) 2.83 -3.28 -3.10 -2.94 -3.22 0.84", "O 86 (Ga3Zn) 2.84 1.16 2.02 1.96 2.11 0.76", "Ga 35 (6 O) 2.85 -9.3 16.4 16.6 17.0 0.67", "O 89 (Ga3, was Ga2) 3.00 5.80 6.46 6.19 6.65 0.20", "O 150 (Ga3Zn) 3.06 -1.49 -1.22 -1.17 -1.31 0.12", "Ga 57 (5 O) 3.25 -31.9 -37.0 -37.6 -38.4 0.26", "O 102 (Ga3Zn) 3.29 -2.31 3.75 3.58 3.82 0.73", "O 91 (In2Ga2) 3.32 1.37 1.27 1.22 1.33 0.73", "O 76 (InGa2) 3.33 4.92 4.74 4.32 5.03 0.41", "Ga 25 (5 O) 3.36 7.9 5.5 5.5 5.7 0.41", "O 119 (InGa3, was Ga3) 3.43 4.97 3.38 3.20 3.49 0.41", "Ga 23 (4 O) 3.76 20.7 23.3 23.3 24.3 0.15", "O 126 (Ga2Zn) 3.80 5.22 5.30 4.95 5.48 0.51", "O 118 (Ga2Zn, was Ga3) 3.90 5.36 4.98 4.83 5.06 0.49", "O 113 (Ga3) 3.96 5.09 5.09 4.78 5.32 0.83"]}, "run_times": ["r²SCAN ground state, with core levels and field gradients, in VASP, 2 runs (174 to 175 atoms): 808 to 881 s each on 16 vCPUs (AMD EPYC).", "LAK ground state, with core levels and field gradients, in VASP (175 atoms): 1,000 s on 16 vCPUs (Intel Xeon).", "HSE06 ground state, with core levels and field gradients, in VASP (175 atoms): 3,173 s on 16 vCPUs (Intel Xeon)."]}